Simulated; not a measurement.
{"fragment": "CH3CHCH2", "formula": "C3H6", "face": "Mo₃Si(110)", "about": "Part of a network of reactions for the thermal atomic layer deposition of Mo3Si on itself. The slab was cut from the crystal at rev-vdW-DF2's lattice (a = 4.891 Å), and is 6.7 Å thick, with its lowest 44% of atoms held and Si outermost. In rev-vdW-DF2 it had the lowest surface energy of 15 endings of 5 low-index faces that aren't polar, each in its smallest cell, at chemical potentials midway between those of the film's equilibria with its two neighbouring solids. In rev-vdW-DF2's tests of this slab with Cl, CO and an adatom, a finer k-mesh than the energies' moved an energy of adsorption by up to 0.008 eV (0.5%), a wider cell (where the site was the same) by 0.005 eV (0.3%), and more held layers by 0.05 eV (3.1%), where the percentages are of those energies' mean size.", "method": "Plane-wave PAW DFT. rev-vdW-DF2 made the structures and vibrations, from starts that learned potentials proposed, and r²SCAN+rVV10, optB88-vdW and RPBE are single points on those structures. optB88-vdW is close kin to rev-vdW-DF2, so their agreement shows little, and RPBE has no dispersion, so it binds large fragments too weakly. A star marks what is adsorbed. Each fragment is alone in its cell on a clean face, where a film that grows is crowded and rough. Energies are electronic, with no zero-point energy unless they say so. The slab is Mo48Si24, with its lowest 32 atoms held, in a cell of 1.35 nm² by 25 Å, with a dipole correction. Its k-mesh is 2×2 shifted for structures and 3×3 shifted for energies, which are extrapolated from a Gaussian smearing of 0.2 eV. Each energy had a search for lower electronic states. rev-vdW-DF2's also tested for a magnet, and the other methods have spin only where it found one. Free molecules and solids were relaxed in rev-vdW-DF2 too, in cells and meshes of their own, and each method has one cutoff for them and the slab. Atoms count as bonded within 1.22 times the sum of their covalent radii plus 0.1 Å, and hollows of different stacking aren't told apart. Wavenumbers are with the slab held still, so by the reduced mass the stretch of a bond to one of its atoms is too low, by up to about half where that atom is much the lighter.", "search": "The learned potential PET-MAD relaxed 112 starts, which were made by docking it at random sites. It then tried 64 changes to the lowest. Another learned potential relaxed 144 more starts. DFT relaxed 5 of the proposed structures.", "known_errors": ["Against 9 binding energies of H, O and small molecules on Ru, Rh and Ir, derived from measurements, the mean absolute error was 0.33 eV (29% of the mean size) in rev-vdW-DF2, 0.49 (43%) in r²SCAN+rVV10, 0.33 (29%) in optB88-vdW and 0.29 (25%) in RPBE. In rev-vdW-DF2, all of them were too strong. RPBE's error is mostly that of NH₃ and two alkanes, which it binds too weakly or not at all. In rev-vdW-DF2, 7 differences between them of over 0.2 eV (0.61 on average) were 25% off, and 100% had the right sign. So rev-vdW-DF2 missed our pass mark (0.2 eV and 25%, with differences under 50% off and 85% right in sign). Trends between faces are barely tested. No measured case had a halogen, a precursor or a large ligand, or was on Mo or a compound.", "A random 75 early fragments were searched again, about three times as hard and from another seed. In rev-vdW-DF2 that found a state over 0.1 eV lower (3% of a mean formation energy) in 6 of them, by at most 0.8 eV. The larger ones among them had had about 50 to 65 starts on PET-MAD, where later ones have 112."], "adsorption_energy_eV": {"reaction": "CH3CHCH2(g) → CH3CHCH2*", "rev-vdW-DF2": -0.76, "r²SCAN+rVV10": -0.82, "optB88-vdW": -0.73, "RPBE": 0.07, "range": "0.89 eV, 150% of their mean size (0.09 eV without RPBE)", "signs": "differ, but only by RPBE's"}, "formation_energy_eV": {"reaction": "3 CH4(g) → CH3CHCH2* + 3 H2(g)", "rev-vdW-DF2": 2.08, "r²SCAN+rVV10": 2.35, "optB88-vdW": 2.07, "RPBE": 3.11, "range": "1.04 eV, 43% of their mean size (0.28 eV without RPBE)", "signs": "agree"}, "desorption": {"about": "Whole, by detailed balance with an ideal gas, assuming that every collision sticks with no barrier, on 15 sites a nm². It may react sooner. The adsorbate's atoms vibrate harmonically on a rigid slab, with imaginary modes and those under 50 cm⁻¹ raised to that, which understates the entropy of what is loosely bound.", "°C": [200, 300, 400], "rev-vdW-DF2_zero_point_change_on_adsorbing_eV": 0.03, "free_energy_of_adsorption_at_10_Pa_eV": {"rev-vdW-DF2": [0.56, 0.83, 1.09], "r²SCAN+rVV10": [0.5, 0.77, 1.03], "optB88-vdW": [0.59, 0.86, 1.12]}, "log10_rate_constant_per_s": {"rev-vdW-DF2": [10.1, 11.3, 12.2], "r²SCAN+rVV10": [9.4, 10.8, 11.7], "optB88-vdW": [10.4, 11.6, 12.4], "range": [1.0, 0.8, 0.7]}, "unbound_at_this_structure_or_too_weakly_bound_for_a_rate_in": ["RPBE"]}, "in_rev-vdW-DF2": {"bonded": "C to 1 Mo and 1 Si; C to 1 Mo", "bonds_to_the_slab_Å": {"C1–Si(s)": [2.07], "C1–Mo(s)": [2.51], "C4–Mo(s)": [2.21]}, "own_bonds_Å": {"C1–H2": 1.1, "C1–H3": 1.1, "C1–C4": 1.49, "C4–H5": 1.1, "C4–C6": 1.51, "C6–H7": 1.1, "C6–H8": 1.1, "C6–H9": 1.1}, "bader_charge_e": -0.61, "bader_charges_e": {"C1": -0.54, "H2": 0.04, "H3": 0.04, "C4": -0.2, "H5": 0.01, "C6": 0.04, "H7": -0.01, "H8": -0.01, "H9": -0.0}, "work_function_eV": {"clean": 4.7, "with_it": 4.38}, "d_band_centre_of_the_bonded_atoms_when_clean_eV": -0.28, "largest_move_of_a_slab_atom_Å": 0.27, "wavenumbers_cm-1": "68 102 135 236 247 304 366 490 733 830 886 989 990 1052 1111 1171 1303 1351 1374 1423 1432 2906 2914 2964 2976 2997 3011", "poses_and_their_eV_above_it_on_the_structures_mesh": [["C to 1 Mo and 1 Si; C to 1 Mo", 0.0], ["C to 1 Mo and 1 Si; C to 1 Mo", 0.06], ["C to 1 Si; H to 1 Mo; C to 1 Mo", 0.12], ["C to 1 Mo", 0.15], ["C to 1 Mo and 1 Si; H to 1 Mo; C to 1 Mo", 0.16]], "structure_Å": "C1 0.00 0.00 1.71; H2 -0.35 -1.01 1.99; H3 0.92 0.28 2.23; C4 -1.06 1.03 1.84; H5 -2.05 0.57 1.97; C6 -0.82 2.15 2.84; H7 -0.90 1.77 3.87; H8 0.19 2.59 2.71; H9 -1.55 2.96 2.71; Mo(s) -0.79 1.20 -0.35; Si(s) 0.90 -0.71 -0.02"}, "run_times": ["a search for a fragment's poses with the learned potential PET-MAD (81 atoms): 565 s on 16 vCPUs (Intel Xeon).", "relaxations with a learned potential, and not DFT (81 atoms): 22 s on one shared H100.", "rev-vdW-DF2 relaxation of a slab, 6 runs (72 to 81 atoms): 31 to 177 s each on 16 vCPUs (AMD EPYC, Intel Xeon).", "rev-vdW-DF2 single point on a slab, with a search for lower electronic states, 3 runs (72 to 81 atoms): 15 to 278 s each on 16 vCPUs (AMD EPYC).", "r²SCAN+rVV10 single point on a slab, with a search for lower electronic states, 2 runs (72 to 81 atoms): 108 to 156 s each on 16 vCPUs (AMD EPYC).", "optB88-vdW single point on a slab, with a search for lower electronic states, 2 runs (72 to 81 atoms): 43 to 136 s each on 16 vCPUs (AMD EPYC, Intel Xeon).", "RPBE single point on a slab, with a search for lower electronic states, 2 runs (72 to 81 atoms): 35 to 104 s each on 16 vCPUs (AMD EPYC, Intel Xeon).", "rev-vdW-DF2 force constants of an adsorbate by finite differences in the DFT code, 2 runs (81 atoms): 346 to 1,167 s each on 16 vCPUs (AMD EPYC, Intel Xeon)."]}